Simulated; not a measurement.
{"formula": "Sc2S", "space_group": "P6_3/mmc", "property": "relaxed structure and formation energy", "method": {"name": "r²SCAN", "program": "dft", "known_error": "On compounds other than oxides and halides in our tests, it missed measured formation enthalpies by 0.06 eV per atom and volumes by 1.6% on average. Its competing phases and elements may have used any of our builds. Put on one zero, their energies agreed within 0.13 meV per atom in nine of ten, but about one magnetic run in fifty ended in another state."}, "notes": ["A learned potential took the relaxation's first steps, and DFT finished it. No distortion of lower symmetry was looked for, except any that an order of spins or orbitals brings, so the crystal may be unstable against one.", "The hull is built from a list of measured and predicted phases of these elements, in the same method. Most of those were relaxed by a learned potential and then loosely by DFT, which in a few left the potential's cell as it was.", "In our tests the cohesive energies of 22 transition metals missed by 0.4 eV per atom on average, and a compound carries its elements' errors in proportion.", "The states at the Fermi level are averaged over about 0.1 eV.", "The formation energy is relative to hcp Sc (ferromagnetic in r²SCAN, unlike the real metal; the moments lower that metal by about 40 meV per Sc atom) and orthorhombic S₈.", "r²SCAN can give a metal moments that are too large, or that the real one lacks, and can choose the wrong order."], "caution": "Some of these results are doubtful; see the notes after them.", "values": {"formation_energy_eV_per_atom": -1.345, "energy_above_hull_meV_per_atom": 70, "cohesive_energy_eV_per_atom": 5.02, "band_gap_eV": 0.0, "states_at_fermi_level_per_eV_per_atom": 0.67, "unenhanced_sommerfeld_coefficient_mJ_per_K2_per_mol_of_atoms": 1.59, "density_g_per_cm3": 3.26, "volume_Å3_per_atom": 20.73, "magnetic_order": "ferromagnetic", "kind_of_order_is_decided_in_this_method": false, "net_moment_μB_per_formula_unit": 1.45, "dimensions_of_bonding": 3, "is_polar": false, "nearest_neighbours_Å": {"Sc–S": 2.63}, "neighbours": {"Sc": "3 S at 2.63 Å and 10 Sc (3 at 3.25, 1 at 3.41 and 6 at 3.47 Å)", "S": "6 Sc at 2.63 Å [SSc₆ trigonal prism]"}, "lowest_mixture_of_other_formulas": [{"formula": "ScS", "space_group": "P6_3/mmc", "share_of_atoms": 0.667, "formation_energy_eV_per_atom": -2.123, "structure_is_by_analogy": true}, {"formula": "Sc", "share_of_atoms": 0.333}], "energy_above_that_mixture_meV_per_atom": 70}, "structure": {"cell": {"a": 3.468, "c": 11.944}, "sites": [["Sc", "4f", "1/3", "2/3", 0.1072], ["S", "2b", 0, 0, 0.25]], "relaxed_in": "r²SCAN", "before_relaxation": {"source": "a calculated one from the Alexandria database", "space_group": "P6_3/mmc", "cell": {"a": 3.471, "c": 11.972}, "sites": [["Sc", "4f", "1/3", "2/3", 0.1075], ["S", "2b", 0, 0, 0.25]]}}, "notes_on_the_results": {"notes": ["Through its 3 S, Sc shares a face with 1 Sc, and corners with 12 Sc (Sc–S–Sc 82 to 135°).", "Another structure of this formula, one from OQMD in space group P4/nmm, lies 50 meV per atom below the crystal. That structure has a formation energy of −1.395 eV per atom and 20.6 Å³ per atom, and is listed with 6 atoms in its primitive cell. On its own mesh of k-points, that structure's gap is zero in r²SCAN (a full calculation may find another magnetic order, and a gap that differs by about 1 eV).", "The magnetic order is undecided, since the lowest states are too close to rank with confidence."]}, "run_times": {"relaxation_and_ground_state": ["The learned potential PET-MAD, first guess at the structure, which DFT may not use (6 atoms): 15 s on 4 vCPUs (AMD EPYC).", "r²SCAN single point, 15 runs: from 5 s (6 atoms, 300 k-points, light settings) to 40 s (6 atoms, 980 k-points, spin-polarised) on 4 vCPUs (AMD EPYC), summing to 4.0 min.", "r²SCAN single point (24 atoms, 108 k-points, spin-polarised, light settings): 25 s on 16 vCPUs (AMD EPYC).", "r²SCAN relaxation, 3 runs (6 atoms, spin-polarised): from 11 s (484 k-points, 3 steps) to 20 s (980 k-points, 4 steps) on 16 vCPUs (AMD EPYC), summing to 43 s.", "r²SCAN single point with band energies (6 atoms, 980 k-points, bands at 180 k-points, spin-polarised): 25 s on 16 vCPUs (Intel Xeon).", "Together these used 42 vCPU-minutes."]}}